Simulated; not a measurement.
{"formula": "CaY2Pd3", "space_group": "P4/mmm", "property": "orbital make-up of the electronic states", "method": {"name": "r²SCAN, with Löwdin's projections of the states", "program": "our DFT code", "known_error": "In our tests on 61 crystals, our DFT code and VASP agreed within 0.05 eV on a centre and 1 point on a share nine times in ten, but another choice of orbitals often changes a share by 10 to 60% of itself, and typically moves a centre by 0.1 eV, or by 0.3 for an early metal's d and 0.7 for a metal's p."}, "notes": ["Our DFT code projects the states on free atoms' orbitals, made orthogonal by Löwdin's method, and our own script averages over energy, so counts and shares are approximate.", "A shell's centre is the mean energy of the middle 80% of its filled states, over all its element's atoms, and its marks are the means around their 10% and 90% points. Its count includes its share of the bonds, so a formally empty shell has one too.", "Energies are from the Fermi level, and states are counted down to −12 eV, or −17 for Y 4d. A shell may have gaps between its marks, so its centre is a mean and needn't be a level. Weight in a distant band can pull a mark far out, and the centre too.", "Densities of states are of both spins, and are converged to about 5%, except beside narrow peaks and in dips. Those at the Fermi level are averaged over about 0.1 eV, so beside a steep edge they take in its tail.", "The rest of the states lies in shells that aren't named, such as most elements' outer s, or in no orbital, as between the atoms. Most metals' empty p shells aren't projected on, so their neighbours' counts and shares take in part of that weight.", "The empty d shell of Ca is projected on for the shares, and not for the counts.", "The d shells of Ca and Y are wide enough to take in part of the neighbours' states, so their weight in the filled states and at the Fermi level can be too high."], "structure": {"cell": {"a": 3.503, "c": 10.581}, "sites": [["Ca", "1a", 0, 0, 0], ["Y", "2g", 0, 0, 0.3341], ["Pd", "1d", 0.5, 0.5, 0.5], ["Pd", "2h", 0.5, 0.5, 0.1839]], "relaxed_in": "r²SCAN", "starting_structure": "a calculated one from the Alexandria database"}, "values": {"filled_shells": {"Y 4d": {"electrons_per_atom": 2.0, "centre_eV": -2.51, "lower_mark_eV": -4.2, "upper_mark_eV": -0.3}, "Pd 4d": {"electrons_per_atom": 9.4, "centre_eV": -3.28, "lower_mark_eV": -4.0, "upper_mark_eV": -2.4}}, "states_at_the_fermi_level_per_eV_per_atom": 0.53, "mean_states_per_eV_per_atom_in_ranges_from_the_fermi_level": {"−1.5 to 0 eV": 0.43, "−0.3 to 0 eV": 0.48, "0 to 0.3 eV": 0.59, "0 to 1.5 eV": 0.76}, "shares_at_the_fermi_level_percent": {"Y 4d": 43, "Ca 3d": 14, "Pd 4d": 13, "the rest": 30}, "states_at_the_fermi_level_per_eV_per_atom_of_its_element": {"Ca 3d": 0.44, "Y 4d": 0.7, "Pd 4d": 0.14}}, "ground_state": {"method": "r²SCAN", "program": "our DFT code", "energy_above_hull_meV_per_atom": 9, "magnetic_order": "none"}, "notes_on_the_results": {"notes": ["Within 1.5 eV of the Fermi level the density of states, per eV and atom and averaged over about 0.1 eV, is highest (1.14) at +1.35 eV. Within 1.5 eV of the Fermi level it is lowest (0.28) at −0.70 eV."]}, "run_times": {"this_property": ["Our DFT code, r²SCAN single point with density of states, 2 runs (6 atoms, 400 k-points, 2,527-point k-mesh for the density of states): 31 s each on 4 vCPUs (AMD EPYC).", "Of these, the runs added for the analysis of the shells (methods run: r²SCAN) used 2.1 vCPU-minutes.", "Of these, the runs added for the analysis of the Fermi level (methods run: r²SCAN) used 2.1 vCPU-minutes.", "A calculation may also rest on runs that weren't added for it."]}}